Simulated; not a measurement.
{"formula": "Mg5Ga2", "space_group": "Ibam", "property": "a calculation that gave no result", "of": {"calculation": "a search for hops corrected by DFT", "settings": {"ion": "Mg", "by": "interstitial", "directions": 1}}, "method": {"name": "a search for hops corrected by DFT, for the crystal as relaxed in r²SCAN", "program": "UPET 0.3.1, and the DFT code"}, "structure": {"cell": {"a": 6.926, "b": 13.586, "c": 5.996}, "sites": [["Mg", "4a", 0, 0, 0.25], ["Mg", "8g", 0, 0.2324, 0.25], ["Mg", "8j", 0.1547, 0.416, 0], ["Ga", "8j", 0.2363, 0.6222, 0]], "relaxed_in": "r²SCAN", "starting_structure": "a measured one from the Crystallography Open Database"}, "ground_state": {"method": "r²SCAN", "program": "dft", "energy_above_hull_meV_per_atom": 0, "magnetic_order": "none"}, "notes_on_the_results": {"notes": ["No barrier is given for interstitial Mg, since one candidate hop's saddle wasn't reached or wasn't sought, and the learned potential's rough energy halfway along it, 0.03 eV in this supercell, leaves open that this hop gives a lower path, once 0.05 eV is allowed for that energy's error. The search ran in the learned potential PET-MAD, in a supercell of 56 atoms that repeats every 9.2 Å, with the crystal's lattice held. The interstitial is neutral, since the crystal is a metal. As the potential relaxes it, without DFT, the interstitial can rest in several forms. Form A is at (0.50, 0.00, 0.25), with 5 Mg at 2.74 to 3.19 Å and 4 Ga at 2.82 Å. Form B, which is 0.64 eV higher, is spread out, with 3 Mg atoms off their sites in place of 2, whose sites span 3.00 Å. Form C, which is 0.72 eV higher, is a pair of Mg atoms 4.76 Å apart that share one Mg3 site (1 atom of Ga has moved 2.8 Å). Energies are counted from the interstitial's lowest form, and the potential's values, with the same correction for the cell's size, are in brackets. Those values, all of the potential's other figures below and the lengths of the hops come from structures that the potential relaxed and DFT didn't. The interstitial's hop calculated in r²SCAN is one from form A to form A, in which 2 atoms move together, by 2.17 and 2.17 Å, with its saddle at 0.22 eV (0.31). For the lowest interstitial, DFT's energy is that of a structure which the potential relaxed and DFT didn't. The potential's own energies, on structures that it relaxed and DFT didn't, give 0.31 eV. Taken as they stand, DFT's give a path along c at 0.22 eV, which includes −0.04 eV for the cell's size, from structures that the potential relaxed and DFT didn't. That figure is at best an upper limit, and doesn't count as a value. In the supercell the potential has 0.35 eV for the saddle that limits its own easiest path, and on the same structures, with no atom moved, a second potential, PET-OMat, has 0.26 eV."]}, "run_times": {"this_calculation": ["The learned potential PET-MAD, relaxations and nudged elastic bands for an interstitial's hops, then single points of the smaller cell in PET-OMat (57 atoms, at least 11 paths, minima and saddles relaxed again with 225 atoms): 76 min on 16 vCPUs (Intel Xeon).", "The learned potential PET-MAD, finite-difference Hessian to precondition DFT's steps, 2 runs (57 atoms): 53 to 62 s each on 4 vCPUs (AMD EPYC).", "r²SCAN single point, 3 runs (57 atoms, 63 k-points): 27 s to 1.9 min each on 16 vCPUs, summing to 3.4 min.", "Together these used 21 vCPU-hours."]}}